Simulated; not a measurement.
{"formula": "Cs2TlAgBr6", "space_group": "Fm-3m", "property": "relaxed structure and formation energy", "method": {"name": "r²SCAN+rVV10", "program": "dft", "known_error": "On compounds with a large volume per atom in our tests, it missed measured formation enthalpies by 0.06 eV per atom and volumes by 1.7% on average. Its competing phases and elements may have used any of our builds. Put on one zero, their energies agreed within 0.13 meV per atom in nine of ten, but about one magnetic run in fifty ended in another state."}, "notes": ["A learned potential took the relaxation's first steps, and DFT finished it. No distortion of lower symmetry was looked for, except any that an order of spins or orbitals brings, so the crystal may be unstable against one.", "The values with spin–orbit coupling rest on a further run, with no atom moved. All the others leave it out.", "The hull is built from a list of measured and predicted phases of these elements, in the same method. Most of those were relaxed by a learned potential and then loosely by DFT, which in a few left the potential's cell as it was.", "In our tests the cohesive energies of 22 transition metals missed by 0.4 eV per atom on average, and a compound carries its elements' errors in proportion.", "Without spin–orbit coupling, which lowers free atoms of Tl, Pb, Bi and Po, the cohesive energy is too high.", "The formation energy is relative to bcc Cs, hcp Tl, fcc Ag and solid Br₂.", "Our list of phases has no other structure of this formula, so none was compared.", "The relaxed crystal is itself among the listed phases, one from the Materials Project.", "r²SCAN+rVV10 puts Cu's and Ag's filled d levels too high, so such a compound's gap is typically 1 to 2 eV too narrow, and can close."], "caution": "Some of these results are doubtful; see the notes after them.", "values": {"formation_energy_eV_per_atom": -1.218, "energy_above_hull_meV_per_atom": 0, "cohesive_energy_eV_per_atom": 2.82, "band_gap_eV": 0.0, "states_at_fermi_level_per_eV_per_atom": 0.16, "unenhanced_sommerfeld_coefficient_mJ_per_K2_per_mol_of_atoms": 0.37, "density_g_per_cm3": 5.21, "volume_Å3_per_atom": 33.69, "magnetic_order": "none", "formation_energy_with_spin_orbit_eV_per_atom": -1.209, "band_gap_with_spin_orbit_eV": 0.0, "states_at_fermi_level_with_spin_orbit_per_eV_per_atom": 0.15, "dimensions_of_bonding": 3, "is_polar": false, "nearest_neighbours_Å": {"Ag–Br": 2.74, "Tl–Br": 2.79, "Cs–Br": 3.91}, "neighbours": {"Cs": "12 Br at 3.91 Å [CsBr₁₂ cuboctahedron]", "Tl": "6 Br at 2.79 Å [TlBr₆ octahedron]", "Ag": "6 Br at 2.74 Å [AgBr₆ octahedron]", "Br": "1 Ag at 2.74 Å, 1 Tl at 2.79 Å (Ag–Br–Tl 180°) and 4 Cs at 3.91 Å"}, "lowest_mixture_of_other_formulas": [{"formula": "Cs3Tl2AgBr9", "space_group": "P-3m1", "share_of_atoms": 0.75, "formation_energy_eV_per_atom": -1.247, "structure_is_from": "Alexandria"}, {"formula": "CsAgBr3", "space_group": "Pm-3m", "share_of_atoms": 0.25, "formation_energy_eV_per_atom": -1.103, "structure_is_from": "the Materials Project"}], "energy_above_that_mixture_meV_per_atom": -7}, "measured": ["Measured: band gap 0.95 eV (double perovskite, direct, parity-forbidden transition).", "Measured: band gap 0.95 eV."], "structure": {"cell": {"a": 11.046}, "sites": [["Cs", "8c", 0.25, 0.25, 0.25], ["Tl", "4a", 0, 0, 0], ["Ag", "4b", 0.5, 0.5, 0.5], ["Br", "24e", 0.2521, 0, 0]], "relaxed_in": "r²SCAN+rVV10", "before_relaxation": {"source": "a calculated one from the Materials Project", "space_group": "Fm-3m", "cell": {"a": 11.148}, "sites": [["Cs", "8c", 0.25, 0.25, 0.25], ["Tl", "4a", 0, 0, 0], ["Ag", "4b", 0.5, 0.5, 0.5], ["Br", "24e", 0.2515, 0, 0]]}}, "notes_on_the_results": {"notes": ["The states at the Fermi level are averaged over about 0.1 eV. Its bands overlap so little that this average may be what gives it most of them, so they and the Sommerfeld coefficient are only rough.", "Through its 6 Br, Tl shares corners with 6 Ag. Through its 6 Br, Ag shares corners with 6 Tl. That count leaves out Cs.", "No lower state came from starting with parallel spins.", "It has no gap, as the valence and conduction bands overlap, by at least 0.19 eV.", "With spin–orbit coupling it has no gap, as the valence and conduction bands overlap by at least 0.18 eV. Without it there is none, as they overlap by at least 0.19 eV. The two overlaps come from different k-points, so a change in them needn't all be the coupling's."]}, "run_times": {"relaxation_and_ground_state": ["r²SCAN+rVV10 single point, 5 runs (10 atoms): from 4 s (4×4×4 k-mesh, light settings) to 7 s (7×7×7 k-mesh) on 4 vCPUs (AMD EPYC), summing to 29 s.", "r²SCAN+rVV10 relaxation (10 atoms, 5×5×5 k-mesh, 4 steps): 9 s on 16 vCPUs (AMD EPYC).", "r²SCAN+rVV10 single point with band energies, 2 runs (10 atoms, 5×5×5 k-mesh): 4 s (bands at 47 k-points) and 12 s (bands at 97 k-points) on 16 vCPUs.", "r²SCAN+rVV10 single point with band energies, 2 runs (10 atoms, 5×5×5 k-mesh): 5 s (bands at 7 k-points) and 6 s (bands at 15 k-points) on 4 vCPUs (AMD EPYC).", "r²SCAN+rVV10 single point with density of states (10 atoms, 4×4×4 k-mesh, 8×8×8 k-mesh for the density of states): 10 s on 4 vCPUs (AMD EPYC).", "r²SCAN+rVV10+SOC single point with density of states (10 atoms, 4×4×4 k-mesh, 8×8×8 k-mesh for the density of states): 43 s on 16 vCPUs (Intel Xeon).", "r²SCAN+rVV10+SOC single point with band energies (10 atoms, 4×4×4 k-mesh, bands at 9 k-points): 5 s on 16 vCPUs (AMD EPYC).", "Together these used 23 vCPU-minutes."]}}